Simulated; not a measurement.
{"series": "Capture at the levels of Si_N in β-Si₃N₄", "what_changes": "the charge", "about": "These values are gathered from the members' own records, and the series may have further members that aren't given here. A pair of members is compared in the methods that have both. The methods disagree on it if two put it in opposite orders, each by more than any stated margin, and it's otherwise too close to tell if one is within that margin. Signs are counted likewise. A percentage is null where the mean size is within the margin. Agreement between methods doesn't show that they're right.", "quantities": [{"quantity": "the level above the valence band, in eV", "methods_and_checks": ["DFT, in supercells of 120 to 224 sites, with the screened hybrid HSE06, r²SCAN with 1/ε∞ of exact exchange (DD-r²SCAN), the middle-range hybrid HISS and plain r²SCAN. Each has its own band edges and its own curves, along the line between the two charges' minima. A small v is a vacancy. HSE06's levels passed their lab check, missing 55 measured ones, mostly in Si, Ge and GaN, by 0.13 eV on average (10% of the gap), while HISS's and r²SCAN's failed it. HSE06's differences within a host missed by 0.14 eV, nearly their own mean size, its only three in oxides were about 0.4 eV too shallow, and no gate oxide or silicon nitride was checked."], "members": [{"member": "(+2/+1)", "note": "It lies on site 1 of N's 2 kinds (3 Si at a mean 1.73 Å in the crystal). It's outside the gap in r²SCAN.", "HSE06": 0.22, "DD-r²SCAN": 0.74, "HISS": 0.59, "r²SCAN": -0.24}, {"member": "(+1/0)", "note": "It lies on site 1 of N's 2 kinds (3 Si at a mean 1.73 Å in the crystal). 0 is never the stable charge. Its own record has further notes.", "HSE06": 3.67, "DD-r²SCAN": 4.15, "HISS": 4.2, "r²SCAN": 2.95}], "agreement": {"margin": 0.03, "all methods": {"on_each_member's_sign": {"agree": 1, "disagree": 1}, "on_each_pair's_order": {"agree": 1, "disagree": 0}}, "DD-r²SCAN against HSE06": {"on_each_member's_sign": {"agree": 2, "disagree": 0}, "on_each_pair's_order": {"agree": 1, "disagree": 0}, "mean_difference": 0.5, "mean_absolute_difference_as_percent_of_the_mean_size": 25.7, "mean_absolute_difference_in_changes_between_members_as_percent_of_their_mean_size": 1.2}, "HISS against HSE06": {"on_each_member's_sign": {"agree": 2, "disagree": 0}, "on_each_pair's_order": {"agree": 1, "disagree": 0}, "mean_difference": 0.45, "mean_absolute_difference_as_percent_of_the_mean_size": 23.1, "mean_absolute_difference_in_changes_between_members_as_percent_of_their_mean_size": 4.6}, "r²SCAN against HSE06": {"on_each_member's_sign": {"agree": 1, "disagree": 1}, "on_each_pair's_order": {"agree": 1, "disagree": 0}, "mean_difference": -0.59, "mean_absolute_difference_as_percent_of_the_mean_size": 30.3, "mean_absolute_difference_in_changes_between_members_as_percent_of_their_mean_size": 7.5}}}, {"quantity": "the mean of the two charges' relaxation energies, in eV", "methods_and_checks": ["DFT, in supercells of 120 to 224 sites, with the screened hybrid HSE06, r²SCAN with 1/ε∞ of exact exchange (DD-r²SCAN), the middle-range hybrid HISS and plain r²SCAN. Each has its own band edges and its own curves, along the line between the two charges' minima. A small v is a vacancy. These missed their lab check: 20 in HSE06, mostly in GaN, were too large by 0.17 eV on average (53% of their mean), as an offset and not a factor, though changes within a host were good to 28%."], "members": [{"member": "(+2/+1)", "note": "It lies on site 1 of N's 2 kinds (3 Si at a mean 1.73 Å in the crystal). r²SCAN's rests on an extended curve.", "HSE06": 0.8, "DD-r²SCAN": 0.87, "HISS": 0.93, "r²SCAN": 0.67}, {"member": "(+1/0)", "note": "It lies on site 1 of N's 2 kinds (3 Si at a mean 1.73 Å in the crystal). 0 is never the stable charge. Its own record has further notes.", "HSE06": 1.33, "DD-r²SCAN": 1.42, "HISS": 1.46, "r²SCAN": 1.3}], "agreement": {"margin": 0.03, "all methods": {"on_each_member's_sign": {"agree": 2, "disagree": 0}, "on_each_pair's_order": {"agree": 1, "disagree": 0}}, "DD-r²SCAN against HSE06": {"on_each_member's_sign": {"agree": 2, "disagree": 0}, "on_each_pair's_order": {"agree": 1, "disagree": 0}, "mean_difference": 0.08, "mean_absolute_difference_as_percent_of_the_mean_size": 7.5, "mean_absolute_difference_in_changes_between_members_as_percent_of_their_mean_size": 3.8}, "HISS against HSE06": {"on_each_member's_sign": {"agree": 2, "disagree": 0}, "on_each_pair's_order": {"agree": 1, "disagree": 0}, "mean_difference": 0.13, "mean_absolute_difference_as_percent_of_the_mean_size": 12.2, "mean_absolute_difference_in_changes_between_members_as_percent_of_their_mean_size": 0.0}, "r²SCAN against HSE06": {"on_each_member's_sign": {"agree": 2, "disagree": 0}, "on_each_pair's_order": {"agree": 1, "disagree": 0}, "mean_difference": -0.08, "mean_absolute_difference_as_percent_of_the_mean_size": 7.5, "mean_absolute_difference_in_changes_between_members_as_percent_of_their_mean_size": 18.9}}}]}